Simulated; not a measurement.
{"formula": "C48H26S2", "space_group": "C2", "property": "relaxed structure and formation energy", "method": {"name": "r²SCAN+rVV10", "program": "dft", "known_error": "On molecular and organic crystals with hydrogen in our tests, none with a Hubbard U, it put 14 formation energies 0.1 eV per atom below their measured enthalpies, and made volumes 5% too small, on average. Its competing phases and elements may have used any of our builds. Put on one zero, their energies agreed within 0.13 meV per atom in nine of ten, but about one magnetic run in fifty ended in another state."}, "notes": ["The hull is built from a list of measured and predicted phases of these elements, in the same method. Most of those were relaxed by a learned potential and then loosely by DFT, which in a few left the potential's cell as it was.", "The formation energy leaves out zero-point energy, which matters with so much hydrogen.", "The cohesive energy is relative to free atoms, and not to free molecules.", "An organic compound can lie far above the hull and still keep, since its bonds change only over high barriers.", "The groups are judged by their atoms' distances, and leave out bonds to metals.", "A label such as C1 counts that element's sites, in the structure's order.", "The formation energy is relative to graphite, H₂ molecules and orthorhombic S₈.", "Our list of phases has no other structure of this formula, so none was compared.", "In a crystal of molecules, the gap in r²SCAN+rVV10 was typically 35 to 45% narrower than by G₀W₀ in our tests."], "values": {"formation_energy_eV_per_atom": 0.165, "energy_above_hull_meV_per_atom": 275, "cohesive_energy_eV_per_atom": 5.58, "band_gap_eV": 2.14, "gap_is_direct": false, "least_direct_gap_eV": 2.16, "density_g_per_cm3": 1.32, "volume_Å3_per_atom": 11.01, "magnetic_order": "none", "covalent_groups_of_non_metals_per_formula_unit": {"C48H26S2": 1}, "dimensions_of_bonding": 0, "is_polar": true, "nearest_neighbours_Å": {"C–H": 1.08, "C–C": 1.21, "C–S": 1.73}, "neighbours": {"C1 and C20": "2 C at 1.39 to 1.40 Å (127 to 129° apart) and 1 S at 1.73 Å", "C2, C12, C22 and C24": "3 C at 1.40 to 1.43 Å", "C3, C5, C6, C7, C10, C11, C13, C14, C15, C16, C18, C21 and C23": "1 H at 1.08 to 1.09 Å and 2 C at 1.37 to 1.42 Å (C–C–C 113 to 121°)", "C4": "3 C (1 at 1.40, 1 at 1.42 and 1 at 1.49 Å)", "C8, C9, C17 and C19": "2 C (1 at 1.21 to 1.22 and 1 at 1.39 to 1.41 Å) (172 to 178° apart)", "H1, H2, H3, H4, H5, H6, H7, H8, H9, H10, H11, H12 and H13": "1 C at 1.08 to 1.09 Å", "S": "2 C at 1.73 Å (92° apart)"}, "lowest_mixture_of_other_formulas": [{"formula": "C", "share_of_atoms": 0.546}, {"formula": "CH4", "space_group": "I-43m", "share_of_atoms": 0.428, "formation_energy_eV_per_atom": -0.258, "structure_is_from": "the Materials Project"}, {"formula": "S", "share_of_atoms": 0.026}], "energy_above_that_mixture_meV_per_atom": 275}, "structure": {"cell": {"a": 12.089, "b": 12.427, "c": 11.379, "beta": 101.65}, "sites": [["C", "4c", 0.0017, 0, 0.2299], ["C", "4c", 0.0096, 0.3091, 0.3486], ["C", "4c", 0.0186, 0.9492, 0.3405], ["C", "4c", 0.039, 0.2528, 0.4571], ["C", "4c", 0.0396, 0.7108, 0.8586], ["C", "4c", 0.0573, 0.6002, 0.8633], ["C", "4c", 0.0852, 0.3131, 0.2676], ["C", "4c", 0.0969, 0.0447, 0.8375], ["C", "4c", 0.0961, 0.361, 0.6791], ["C", "4c", 0.1127, 0.7779, 0.9362], ["C", "4c", 0.1285, 0.9097, 0.3778], ["C", "4c", 0.145, 0.199, 0.4844], ["C", "4c", 0.1475, 0.5566, 0.9441], ["C", "4c", 0.1437, 0.5947, 0.463], ["C", "4c", 0.1789, 0.1393, 0.5913], ["C", "4c", 0.1739, 0.6518, 0.5681], ["C", "4c", 0.1816, 0.081, 0.901], ["C", "4c", 0.1877, 0.2629, 0.2943], ["C", "4c", 0.1914, 0.397, 0.6946], ["C", "4c", 0.197, 0.9293, 0.2957], ["C", "4c", 0.2034, 0.7354, 0.0169], ["C", "4c", 0.2206, 0.2047, 0.4027], ["C", "4c", 0.2184, 0.5884, 0.383], ["C", "4c", 0.2224, 0.624, 0.0213], ["H", "4c", 0.0009, 0.5474, 0.803], ["H", "4c", 0.0313, 0.7446, 0.2043], ["H", "4c", 0.0481, 0.9418, 0.6094], ["H", "4c", 0.0594, 0.3565, 0.1839], ["H", "4c", 0.0635, 0.5527, 0.4421], ["H", "4c", 0.0988, 0.8639, 0.9345], ["H", "4c", 0.1228, 0.135, 0.654], ["H", "4c", 0.1179, 0.6562, 0.6315], ["H", "4c", 0.1593, 0.8667, 0.4607], ["H", "4c", 0.1618, 0.4704, 0.9475], ["H", "4c", 0.1954, 0.5425, 0.3005], ["H", "4c", 0.2448, 0.266, 0.232], ["H", "4c", 0.2397, 0.2871, 0.9219], ["S", "4c", 0.1238, 0.9985, 0.1723]], "relaxed_in": "r²SCAN+rVV10", "before_relaxation": {"source": "a measured one from the Crystallography Open Database", "space_group": "C2", "cell": {"a": 12.248, "b": 12.655, "c": 11.503, "beta": 102.41}, "sites": [["C", "4c", 0.0028, 0, 0.2292], ["C", "4c", 0.0077, 0.3114, 0.3505], ["C", "4c", 0.0178, 0.9498, 0.3377], ["C", "4c", 0.0382, 0.2554, 0.4567], ["C", "4c", 0.0413, 0.7119, 0.8597], ["C", "4c", 0.0578, 0.605, 0.8642], ["C", "4c", 0.0812, 0.3152, 0.2685], ["C", "4c", 0.096, 0.0465, 0.8401], ["C", "4c", 0.0985, 0.3631, 0.6776], ["C", "4c", 0.1164, 0.7771, 0.9363], ["C", "4c", 0.1281, 0.9099, 0.3758], ["C", "4c", 0.1434, 0.2016, 0.4839], ["C", "4c", 0.1485, 0.5606, 0.9442], ["C", "4c", 0.1476, 0.5987, 0.4667], ["C", "4c", 0.1777, 0.1423, 0.5896], ["C", "4c", 0.1782, 0.6539, 0.569], ["C", "4c", 0.179, 0.0826, 0.9024], ["C", "4c", 0.1828, 0.2656, 0.2947], ["C", "4c", 0.192, 0.3975, 0.6934], ["C", "4c", 0.1951, 0.9298, 0.2963], ["C", "4c", 0.2073, 0.7355, 0.0152], ["C", "4c", 0.2165, 0.2072, 0.4018], ["C", "4c", 0.2202, 0.5913, 0.3857], ["C", "4c", 0.2242, 0.6259, 0.0199], ["H", "4c", 0.0078, 0.5657, 0.8134], ["H", "4c", 0.0232, 0.7463, 0.1976], ["H", "4c", 0.0358, 0.9493, 0.6081], ["H", "4c", 0.0676, 0.3574, 0.2063], ["H", "4c", 0.0783, 0.5557, 0.4474], ["H", "4c", 0.1048, 0.8553, 0.9254], ["H", "4c", 0.133, 0.1412, 0.6537], ["H", "4c", 0.134, 0.6523, 0.6299], ["H", "4c", 0.1587, 0.8682, 0.4553], ["H", "4c", 0.1633, 0.4905, 0.9436], ["H", "4c", 0.2091, 0.5491, 0.3122], ["H", "4c", 0.2373, 0.2736, 0.2419], ["H", "4c", 0.2423, 0.2807, 0.9241], ["S", "4c", 0.1232, 0.9985, 0.1737]]}}, "measured": ["Measured at 123 K: a = 12.248 Å, b = 12.655 Å, c = 11.503 Å and β = 102.41° (Acta Crystallographica E, 2003; COD 2202208). The relaxed volume is 3.9% smaller. In the measured cell, the relaxed fractional coordinates put every atom but H within 0.07 Å of its measured place, and every H within 0.26 Å. A measured place of H is often rough, above all where it was found with X-rays, which hardly see H and put it too near the atom that it is bonded to."], "notes_on_the_results": {"notes": ["DFT reaches this structure both by itself and after a learned potential has taken the relaxation's first steps. No distortion of lower symmetry was looked for, except any that an order of spins or orbitals brings, so the crystal may be unstable against one.", "The strongest bonds, judged by their lengths, form separate C₄₈H₂₆S₂ groups, and the shortest contact between those is H–H at 2.22 Å. Between atoms other than H it is C–C at 3.34 Å.", "No moments survive from a start with parallel spins.", "The band gap is indirect, from the zone-boundary point k = (0, 1, 0) to a point near k = (0.35, 0, −0.24). The least direct gap lies at the zone-boundary point k = (0, 1, 0). Here k is in the reciprocal axes of the conventional cell."]}, "run_times": {"relaxation_and_ground_state": ["The learned potential PET-MAD, first guess at the structure, which DFT may not use (76 atoms): 69 s on 4 vCPUs (AMD EPYC).", "r²SCAN+rVV10 single point, 2 runs (76 atoms, 12 k-points, spin-polarised): 24 to 36 s each on 16 vCPUs (Intel Xeon).", "r²SCAN+rVV10 relaxation, 3 runs (76 atoms): from 35 s (50 k-points, 2 steps) to 55 s (12 k-points, 11 steps) on 16 vCPUs, summing to 2.2 min.", "r²SCAN+rVV10 single point with band energies, 2 runs (76 atoms, 12 k-points): 27 s (bands at 21 k-points) and 81 s (bands at 58 k-points) on 16 vCPUs (Intel Xeon).", "Together these used 84 vCPU-minutes."]}}